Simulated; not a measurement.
{"formula": "Ti2OF5", "space_group": "P3_221", "property": "magnetic ground state among collinear orders", "method": {"name": "r²SCAN+U (U = 1.4 eV on Ti)", "program": "dft", "known_error": "On oxides and halides with a U in our tests, it told rightly whether a magnet has a net moment or is an antiferromagnet in 158 of 184, missed measured ordered moments by 0.3 μB on average, and gave an order to 10 of 11 that really have none. Its competing phases and elements may have used any of our builds. Put on one zero, their energies agreed within 0.13 meV per atom in nine of ten, but about one magnetic run in fifty ended in another state."}, "notes": ["The moments are spins alone, and a site's is that within a sphere whose radius is about 0.4 of its atom's shortest bond.", "In our tests on five chlorides and bromides, the gap in r²SCAN with a U was up to 1.5 eV too narrow. We have tested no fluoride, whose gap may be several eV too narrow.", "A U can give moments to a compound with one d electron that really has none, as it does the metal SrVO₃, and VO₂, whose ions really pair."], "caution": "Some of these results are doubtful; see the notes after them.", "structure": {"cell": {"a": 5.374, "c": 13.504}, "sites": [["Ti", "6c", 0.0156, 0.3227, 0.0788], ["O", "3a", 0.867, 0, "2/3"], ["F", "3b", 0.7703, 0, "1/6"], ["F", "6c", 0.1223, 0.681, 0.5067], ["F", "6c", 0.2372, 0.6831, 0.0039]], "relaxed_in": "r²SCAN+U (U = 1.4 eV on Ti)", "starting_structure": "a guess, made by putting other elements into another crystal's structure, and relaxing or resizing it with learned potentials"}, "values": {"magnetic_order": "ferromagnetic", "kind_of_order_is_decided_in_this_method": false, "net_moment_μB_per_formula_unit": 1.0, "magnetisation_T": 0.1, "site_moments_μB": {"Ti": 0.38, "O": -0.12}, "list_of_orders": [{"order": "parallel spins", "energy_meV_per_magnetic_atom": 0}, {"order": "spins opposed in none of the Ti–Ti pairs at 3.56 Å, none at 3.83 Å and 2/3 at 3.87 Å", "energy_meV_per_magnetic_atom": 0.4}, {"order": "spins opposed in none of the Ti–Ti pairs at 3.56 Å, 1/3 at 3.83 Å and 2/3 at 3.87 Å", "energy_meV_per_magnetic_atom": 0.7}, {"order": "spins opposed in none of the Ti–Ti pairs at 3.56 Å, 2/3 at 3.83 Å and 2/3 at 3.87 Å", "energy_meV_per_magnetic_atom": 1.3}]}, "ground_state": {"method": "r²SCAN+U", "program": "dft", "energy_above_hull_meV_per_atom": 21}, "notes_on_the_results": {"notes": ["By their coarse meshes of k-points, the list's energies can be several meV off.", "The search of magnetic orders also led to another form, with space group C2 and 13.80 Å³ per atom, which is 5 meV per atom lower. That form is ferromagnetic, with moments of up to 0.65 μB within atomic spheres.", "Another structure of this formula, one built by analogy with a form of V₂OF₅, in space group P2_1, lies 11 meV per atom below the crystal.", "The magnetic order is undecided, since the lowest states are too close to rank with confidence. One of them has opposed spins and no net moment, and the values are for another. The pairs that O or F bridges at over 140° are Ti–O–Ti at 3.56 Å (168°); and Ti–F–Ti at 3.83 to 3.95 Å (153 to 164°).", "This is the lowest state, but for one that is told of below, found from 21 collinear starts. The list's distances and energies, per Ti, are from rougher runs with fewer k-points, on the structure relaxed from parallel spins. With the two compared states relaxed and with the full k-points, the best other state (spins opposed in all of the pairs at 3.56 Å, all at 3.83 Å and none at 3.87 Å) lies 0.2 meV per Ti lower. That is so slight that parallel spins are shown by convention. The gap depends on the order: in r²SCAN+U and on the same k-points, another state, with opposed spins and no net moment, has no gap. The list leaves out further states, from +1.5 up.", "The best other state has relaxed into a structure that differs from the ground state's by shifts of up to 0.14 Å. A start with parallel spins that is relaxed from there ends in another form, 5 meV per atom below the one whose results are given here. So the difference between the orders holds a change of structure, and isn't only a coupling of the spins."]}}